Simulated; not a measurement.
{"formula": "As", "space_group": "Cmce", "property": "one free layer's structure and bands, and the energy to peel it off the crystal", "method": {"name": "r²SCAN+rVV10, with HSE06 for the gap that is marked so", "program": "dft", "known_error": "In our tests its exfoliation energies lay within the wide scatter of measurements for three crystals and 35% under the one measurement for a fourth, the gaps of 11 monolayers were on average a fifth narrower than tunnelling spectra give on a substrate (which itself narrows them), and the ionisation energies of three dichalcogenides were within 0.15 eV of the usual values on a substrate, so that with the narrow gaps their affinities came out 0.4 to 0.6 eV too large, while wide-gap BN's ionisation energy was 1.5 eV too small. Those tests were all without HSE06."}, "notes": ["X lies along the layer's a, and Y along its b.", "The layer's values leave out spin–orbit coupling.", "The layer was relaxed with about 14 Å of vacuum between its images, keeping its symmetry, and wasn't tested for distortions or unstable vibrations. Its cell is converged to about 0.3% by its stress, with any steps made between relaxations in fixed cells.", "The space group and the ground state are the bulk crystal's, as are the sizes of the errors in the later notes, though their warnings about the method hold for the layer too."], "caution": "Some of these results are doubtful; see the notes after them.", "values": {"exfoliation_energy_meV_per_Å2": 27.2, "exfoliation_energy_meV_per_atom": 115, "layer_band_gap_eV": 1.05, "layer_gap_is_direct": null, "layer_least_direct_gap_eV": 1.06, "layer_least_direct_gap_at": "Γ", "layer_band_gap_hse06_eV": 1.41, "layer_ionisation_energy_eV": 4.92, "layer_electron_affinity_eV": 3.87, "layer_magnetic_order": "none", "layer_thickness_between_outermost_nuclei_Å": 2.36, "layer_strain_when_freed_percent": {"least": -0.9, "greatest": 2.7}, "layer_spacing_in_the_crystal_Å": 5.56, "shortest_contact_between_layers_Å": 3.72}, "structure": {"free_layer": {"layer_group_in_its_standard_setting": "pman", "cell": {"a": 3.62, "b": 4.756, "gamma": 90.0}, "columns": ["element", "x", "y", "height_Å"], "atoms": [["As", 0.0, 0.926, -1.181], ["As", 0.5, 0.574, -1.181], ["As", 0.0, 0.074, 1.181], ["As", 0.5, 0.426, 1.181]], "relaxed_in": "r²SCAN+rVV10"}, "bulk_crystal": {"cell": {"a": 3.653, "b": 11.128, "c": 4.632}, "sites": [["As", "8f", 0, 0.1073, 0.0699]], "relaxed_in": "r²SCAN+rVV10", "starting_structure": "a measured one from the Crystallography Open Database"}}, "ground_state": {"method": "r²SCAN+rVV10", "program": "dft", "energy_above_hull_meV_per_atom": 0, "magnetic_order": "none"}, "notes_on_the_results": {"notes": ["The layer's gap comes out indirect, with its valence top at a point 0.7 of the way from Γ to Y and its conduction bottom at Γ, but by under 0.1 eV, too little for the method to settle.", "In HSE06, by the DFT code, at the same positions and without spin–orbit coupling, the layer's gap is 1.41 eV, direct or nearly so. The crystal's gap in HSE06 is 0.29 eV.", "The shortest contact between the crystal's layers is As–As, which may be partly a chemical bond, unlike those in the van der Waals crystals of our tests.", "The remaining notes are on the crystal's structure and ground state.", "The ground state's bands, in r²SCAN+rVV10, touch or overlap only slightly, and that functional can close a real gap."]}, "run_times": {"this_property": ["r²SCAN+rVV10 single point, 5 runs (4 atoms, 2,160 k-points): 10 to 15 s each on 16 vCPUs (AMD EPYC), summing to 64 s.", "r²SCAN+rVV10 single point, 2 runs (4 atoms, cell with vacuum): 6 s (35 k-points) and 14 s (180 k-points) on 4 vCPUs.", "r²SCAN+rVV10 relaxation in a fixed cell, 5 runs (4 atoms, 180 k-points, cell with vacuum, 4 steps): 6 to 10 s each on 16 vCPUs (AMD EPYC), summing to 41 s.", "r²SCAN+rVV10 single point with band energies, 3 runs (4 atoms, 35 k-points, cell with vacuum): from 8 s (bands at 20 k-points) to 16 s (bands at 66 k-points) on 4 vCPUs, summing to 36 s.", "HSE06 single point with band energies, 5 runs (4 atoms): from 11 s (162 k-points, bands at 5 k-points) to 18 s (162 k-points, bands at 4 k-points) on 16 vCPUs, summing to 74 s.", "Together these used 51 vCPU-minutes."]}}